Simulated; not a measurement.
{"formula": "ZrTaS4", "space_group": "P2/m", "property": "one free layer's structure and bands, and the energy to peel it off the crystal", "method": {"name": "r²SCAN+rVV10", "program": "dft", "known_error": "In our tests its exfoliation energies lay within the wide scatter of measurements for three crystals and 35% under the one measurement for a fourth, and of gapless layers only graphene has been compared, whose work function it put 0.3 eV too low."}, "notes": ["The layer's values leave out spin–orbit coupling.", "The shortest contact between the crystal's layers is S–S.", "The layer was relaxed with about 14 Å of vacuum between its images, keeping its symmetry, and wasn't tested for distortions or unstable vibrations. Its cell is converged to about 0.3% by its stress, with any steps made between relaxations in fixed cells.", "The space group and the ground state are the bulk crystal's, as are the sizes of the errors in the later notes, though their warnings about the method hold for the layer too."], "structure": {"free_layer": {"layer_group_in_its_standard_setting": "p2/m11", "cell": {"a": 3.494, "b": 6.101, "gamma": 90.0}, "columns": ["element", "x", "y", "height_Å"], "atoms": [["Zr", 0.0, 0.0, 0.0], ["Ta", 0.5, 0.5, 0.0], ["S", 0.5, 0.1791, -1.502], ["S", 0.0, 0.6572, -1.481], ["S", 0.0, 0.3428, 1.481], ["S", 0.5, 0.8209, 1.502]], "relaxed_in": "r²SCAN+rVV10"}, "bulk_crystal": {"cell": {"a": 6.101, "b": 3.494, "c": 5.898, "beta": 90.39}, "sites": [["Zr", "1a", 0, 0, 0], ["Ta", "1e", 0.5, 0.5, 0], ["S", "2m", 0.3439, 0, 0.2508], ["S", "2n", 0.1779, 0.5, 0.7451]], "relaxed_in": "r²SCAN+rVV10", "starting_structure": "a calculated one, made by putting other elements into a structure from the Materials Project or the Crystallography Open Database and relaxing it with the learned potential PET-OMat"}}, "values": {"exfoliation_energy_meV_per_Å2": 21.4, "exfoliation_energy_meV_per_atom": 76, "layer_band_gap_eV": 0.0, "layer_states_at_fermi_level_per_eV_per_atom": 0.35, "layer_work_function_eV": 5.31, "layer_magnetic_order": "none", "layer_thickness_between_outermost_nuclei_Å": 3.0, "layer_strain_when_freed_percent": 0.0, "layer_spacing_in_the_crystal_Å": 5.9, "shortest_contact_between_layers_Å": 3.49}, "ground_state": {"method": "r²SCAN+rVV10", "program": "dft", "energy_above_hull_meV_per_atom": 42, "magnetic_order": "none"}, "run_times": {"this_property": ["r²SCAN+rVV10 single point, 11 runs (6 atoms): from 7 s to 19 s (both of those: 1,584 k-points) on 16 vCPUs, summing to 2.3 min.", "r²SCAN+rVV10 single point, 2 runs (6 atoms, 144 k-points, cell with vacuum): 13 to 23 s each on 4 vCPUs (Intel Xeon).", "r²SCAN+rVV10 relaxation in a fixed cell, 3 runs (6 atoms, 144 k-points, cell with vacuum, 4 steps): 7 to 19 s each on 16 vCPUs, summing to 33 s.", "r²SCAN+rVV10 single point with band energies (6 atoms, 144 k-points, bands at 182 k-points, cell with vacuum): 8 s on 16 vCPUs (AMD EPYC).", "Together these used 50 vCPU-minutes."]}}